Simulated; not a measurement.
{"formula": "AlSe", "space_group": "P6_3/mmc", "property": "Seebeck coefficient against doping and temperature", "of": {"carriers": "holes"}, "method": {"name": "Boltzmann equation at a constant relaxation time, on HSE06's bands with spin–orbit coupling, as our own script fitted them to its levels and r²SCAN's", "program": "The DFT code and BoltzTraP2 26.3.1", "known_error": "In our only tests with gaps over 1 eV in r²SCAN, on three oxides and TiCoSb, whose gaps reach 2.2 eV, it fell short of all 14 measured coefficients, typically by a third. Our checks add no k-points between the lines that a note describes, so a value can occasionally be off by several times what they show, above all where many bands cross near an edge, as in a supercell."}, "notes": ["Each mass is that of one parabolic band with as many holes and the same conductivity or Seebeck coefficient.", "The values without an axis are for grains of all orientations side by side.", "While one sign of carrier conducts, the coefficient depends on how the relaxation time changes with energy, and not on its length. The second set of values has scattering in proportion to the density of states, which in doped crystals missed measurements by more, nearly always falling short, and sometimes had the wrong sign.", "The highest power factor is sought among the dopings of 10¹⁷ to 10²¹ per cm³ that give the coefficient the carriers' own sign, and leave the Fermi level within 0.5 eV of the gap.", "Doping only moves the Fermi level in the static crystal's bands, which is crude at 10²¹ per cm³. Phonon drag and polarons are left out, and whether the crystal can be so doped or so heated isn't calculated.", "The remaining notes are on the crystal's structure and ground state.", "The gap in r²SCAN+rVV10 is typically 20 to 30% too narrow, by our tests."], "values": {"net_doping_per_cm3": [1e+18, 1e+19, 1e+20, 1e+21], "seebeck_coefficient_microvolt_per_K": {"300 K": [512, 315, 133, 30], "600 K": [594, 396, 204, 59], "900 K": [641, 443, 248, 83]}, "seebeck_coefficient_with_scattering_by_density_of_states_microvolt_per_K": {"300 K": [476, 280, 104, null], "600 K": [558, 360, 171, 35], "900 K": [604, 406, 212, 51]}, "seebeck_coefficient_by_axis_microvolt_per_K": {"a": {"300 K": [538, 341, 156, 41], "600 K": [627, 429, 235, 79], "900 K": [678, 480, 284, 112]}, "c": {"300 K": [508, 311, 129, 26], "600 K": [588, 390, 198, 52], "900 K": [633, 435, 240, 73]}}, "conductivity_over_relaxation_time_1e18_per_ohm_m_s": {"300 K": [0.054, 0.53, 5.0, 38], "600 K": [0.049, 0.49, 4.7, 38], "900 K": [0.046, 0.45, 4.5, 37]}, "conductivity_over_relaxation_time_by_axis_1e18_per_ohm_m_s": {"a": {"300 K": [0.0095, 0.095, 1.0, 14], "600 K": [0.011, 0.11, 1.1, 14], "900 K": [0.012, 0.12, 1.2, 14]}, "c": {"300 K": [0.14, 1.4, 13, 85], "600 K": [0.12, 1.2, 12, 87], "900 K": [0.11, 1.1, 11, 83]}}, "undoped_seebeck_coefficient_microvolt_per_K": {"900 K": -119}, "undoped_seebeck_coefficient_with_scattering_by_density_of_states_microvolt_per_K": {"900 K": null}, "undoped_seebeck_coefficient_by_axis_microvolt_per_K": {"a": {"900 K": -796}, "c": {"900 K": 479}}, "undoped_conductivity_over_relaxation_time_1e18_per_ohm_m_s": {"900 K": 0.00018}, "undoped_conductivity_over_relaxation_time_by_axis_1e18_per_ohm_m_s": {"a": {"900 K": 0.00013}, "c": {"900 K": 0.00029}}, "undoped_carriers_of_each_sign_per_cm3": {"900 K": 1800000000000000.0}, "fermi_level_below_the_valence_band_top_eV": {"300 K": [-0.09, -0.03, 0.05, 0.3], "600 K": [-0.24, -0.12, 0.02, 0.3], "900 K": [-0.4, -0.22, -0.03, 0.28]}, "conductivity_mass_in_electron_masses": {"300 K": [0.53, 0.53, 0.56, 0.74], "600 K": [0.58, 0.58, 0.6, 0.73], "900 K": [0.62, 0.62, 0.63, 0.75]}, "seebeck_mass_in_electron_masses": {"300 K": [1.2, 1.1, 1.1, 1.0], "600 K": [1.1, 1.1, 1.1, 1.0], "900 K": [1.0, 1.0, 1.0, 0.97]}, "highest_power_factor_over_relaxation_time_1e10_W_per_m_K2_s": {"300 K": 9.0, "600 K": 21, "900 K": 33}, "doping_at_that_power_factor_per_cm3": {"300 K": 8e+19, "600 K": 2e+20, "900 K": 3e+20}, "seebeck_coefficient_at_that_power_factor_microvolt_per_K": {"300 K": 152, "600 K": 157, "900 K": 160}, "gap_of_these_bands_eV": 1.78}, "structure": {"cell": {"a": 3.746, "c": 16.481}, "sites": [["Al", "4f", "1/3", "2/3", 0.1718], ["Se", "4f", "1/3", "2/3", 0.6023]], "relaxed_in": "r²SCAN+rVV10", "starting_structure": "a calculated one from the Alexandria database"}, "ground_state": {"method": "r²SCAN+rVV10", "program": "dft", "energy_above_hull_meV_per_atom": 11, "magnetic_order": "none"}, "notes_on_the_results": {"notes": ["The bands are r²SCAN's, corrected by a fit to HSE06's own levels at 40 k-points. Near the edges the fit misses a point that is left out of it by about 1 meV, on average.", "The bands have a gap of 1.78 eV, against a gap of 1.45 eV in r²SCAN with spin–orbit coupling.", "The sums count the calculated bands' states within 1.2 eV of the band edges, with BoltzTraP2's limit on the Fermi function's argument (fd._FD_XMAX) set to 60. For the second set, our script finds the mean squared velocity at each energy in bins of 0.005 meV, on up to eight randomly shifted k-meshes.", "BoltzTraP2 interpolated the bands from 254 k-points that symmetry leaves distinct, and misses further points near the edges by about 1 meV. The crystal's lattice planes lie up to 16.5 Å apart, so each k-point near a band edge was put on a line of 12 across the zone, at right angles to those planes. As a check, the sums were repeated with lines of half as many, and with a Fourier series that is smoother from one line to the next, each time with other random shifts. That changes the given tables of Seebeck coefficients and conductivities by 5% or less, with a coefficient's size taken as at least 86 μV/K and at most 500. Any that it changes by over 5%, or doesn't give, is null, as is an axis's coefficient wherever its conductivity is. So is any mass or power factor that rests on one, or itself changes by over 10%, or whose best doping isn't settled.", "The undoped values hang on the gap, and the coefficient above all on the assumption that electrons and holes have the same relaxation time. At 900 K they hold only for a perfect crystal, since a real one's defects can outnumber so few carriers. At 300 and 600 K so few carriers cross the gap that they aren't given."]}, "run_times": {"this_property": ["r²SCAN single point, 2 runs (8 atoms): 6 s (72 k-points) and 8 s (300 k-points) on 4 vCPUs (AMD EPYC).", "r²SCAN single point with band energies, 3 runs (8 atoms, 72 k-points): from 6 s (bands at 10 k-points) to 10 s (bands at 56 k-points) on 4 vCPUs (AMD EPYC), summing to 23 s.", "r²SCAN+SOC single point with band energies, 3 runs (8 atoms, 72 k-points): from 12 s (bands at 28 k-points) to 29 s (bands at 91 k-points) on 16 vCPUs (Intel Xeon), summing to 53 s.", "r²SCAN+SOC single point with band energies (8 atoms, 72 k-points, bands at 10 k-points): 23 s on 4 vCPUs (Intel Xeon).", "Gaussian-process model of a hybrid's correction to the bands, 3 runs: 1 s each on 4 vCPUs (AMD EPYC), summing to 3 s.", "HSE06+SOC single point with band energies, 2 runs (8 atoms, 50 k-points, light settings): 2.3 min (bands at 12 k-points) and 3.4 min (bands at 18 k-points) on 16 vCPUs (Intel Xeon).", "r²SCAN+SOC single point with band energies (8 atoms, 72 k-points, bands at 160 k-points): 23 s on 16 vCPUs (Intel Xeon).", "BoltzTraP2, band interpolation and Boltzmann transport, 3 runs (8 atoms, 4 bands): from 5 s to 7 s (both of those: 254 irreducible k-points) on 4 vCPUs (AMD EPYC), summing to 18 s.", "Together these used 1.9 vCPU-hours."]}}